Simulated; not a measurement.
{"formula": "PtGaSb", "space_group": "F-43m", "property": "optical response and colour of a metal", "method": {"name": "r²SCAN", "program": "dft", "known_error": "In our tests on 21 metals, its reflectance near 633 nm missed the measured one by 4 percentage points in the median, but by 19 to 28 in copper, TiN and AuAl₂, and in an earlier test by 38 in VN."}, "notes": ["The spectrum is that of independent particles, without local fields or spin–orbit coupling. The free electrons' damping isn't calculated, but taken as 0.1 eV. The transitions between bands are smeared by 0.1 eV, and their lifetimes, which would smooth peaks and dips, are left out.", "A reflectance is a flat surface's at normal incidence, and the colour is that of its mirror reflection in daylight. They and ε are means over polarisations. The film is free-standing and has that mean ε, and the sunlight is AM1.5G. The sphere is far smaller than the wavelength, and a value for a range is a mean over photon energy. The dip is the lowest clear local minimum from 390 to 750 nm, and its place is only rough.", "The lowest plasmon is taken as the first energy at which ε₁ rises through zero with an ε₂ under 2, or under 5 if that zero is sharp. The strongest peak of energy loss can lie far higher. Over 8 eV ε₁ often grazes zero, so the plasmon can be many eV wide, and another zero could have counted. Its energy hasn't been tested against measurement."], "structure": {"cell": {"a": 6.26}, "sites": [["Pt", "4a", 0, 0, 0], ["Ga", "4c", 0.25, 0.25, 0.25], ["Sb", "4d", 0.75, 0.75, 0.75]], "relaxed_in": "r²SCAN", "starting_structure": "a calculated one from the Open Quantum Materials Database"}, "values": {"unscreened_plasma_energy_of_free_electrons_eV": 5.61, "lowest_plasmon_eV": 14.93, "interband_onset_eV": null, "reflectance_percent": {"450 nm": 56, "550 nm": 50, "633 nm": 44, "650 nm": 43}, "permittivity_at_633_nm": {"ε1": 7.5, "ε2": 15}, "dip_in_reflectance": {"wavelength_nm": 670, "reflectance_percent": 42}, "interband_ε2": {"0.5 eV": 37, "0.75 eV": 27, "1 eV": 25, "1.25 eV": 20, "1.5 eV": 15, "2 eV": 16, "3 eV": 19, "5 eV": 7.9}, "colour_CIELAB": {"L*": 76, "a*": -4, "b*": -6, "C*": 7}, "sunlight_absorbed_by_an_opaque_piece_percent": 42, "daylight_through_a_10_nm_film_percent": 22, "absorption_of_a_small_sphere_in_water_um2_per_um3": {"400 to 700 nm": 12, "700 to 1350 nm": 7.5}, "mean_interband_ε2_from_800_to_2500_nm": 24}, "ground_state": {"method": "r²SCAN", "program": "dft", "energy_above_hull_meV_per_atom": 139, "magnetic_order": "none"}, "notes_on_the_results": {"notes": ["The mean ε₁ first rises through zero at 1.67 eV, but with an ε₂ of 14 that is too damped to count as a plasmon. The lowest zero that is sharp, or has little loss, is the plasmon at 14.93 eV.", "Up to 8 eV, the mean ε₂ of the transitions between bands has local peaks of 25 at 2.4 eV and 12 at 6.0 eV. It is already over 1 at 0.3 eV, the lowest energy that is looked at, so no onset is given. A clear window, in which it stays under 1 just above the plasmon, is looked for only where the plasmon lies under 5 eV.", "Between 0.5 and 5 eV, a small sphere of it in water absorbs with its most prominent peak at 1.72 eV, where its cross-section for each volume is 12 μm² per μm³ and ε is 1.1 + 13i. By 5 eV that cross-section has risen further, to 58. The sphere's plasmon needs ε₁ near −3.5 and a small ε₂."]}, "run_times": {"this_property": ["r²SCAN single point with independent-particle optics (3 atoms, 1,024 k-points, 48 bands, k·p interpolation between the k-points): 20 s on 4 vCPUs (Intel Xeon)."]}}